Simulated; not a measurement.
{"formula": "Sr3CaSe4", "space_group": "Cmmm", "property": "infrared spectrum", "method": {"name": "r²SCAN+rVV10, from the harmonic vibrations at Γ and the Born charges, with the response to a field in r²SCAN", "program": "dft", "known_error": "In our tests of r²SCAN on 200 measured infrared and Raman lines of 41 crystals, half of the frequencies were within 1.6% and nine in ten within 7%, soft ones worst, but no intensity was compared with a measurement."}, "notes": ["By symmetry, the optical modes are 2Ag + 2B1g + B2g + B3g, seen in Raman spectra alone; 4B1u + 5B2u + 5B3u, seen in infrared spectra alone; and Au, seen in neither.", "Only a few kinds of bond are examined in naming a mode's motion, so it may also stretch others.", "The lines are at their harmonic, transverse frequencies. Stability away from Γ wasn't calculated. Intensities are areas, averaged over directions and for a mole of the formula as it's written. A relative one has the largest as 100, and is null where symmetry forbids the line. Brackets give the direction of the field that is absorbed. Only the main shares of the kinetic energy are given.", "The remaining notes are on the crystal's structure and ground state.", "The gap in r²SCAN+rVV10 is typically 20 to 30% too narrow, by our tests."], "caution": "Some of these results are doubtful; see the notes after them.", "values": {"infrared_active_lines": 14, "strongest_line_cm-1": 153, "its_intensity_km_per_mol": 482, "total_intensity_km_per_mol": 1768, "highest_polar_longitudinal_frequency_cm-1": 230, "lines": [{"frequency_cm-1": 71, "symmetry": "B3u (∥ a)", "relative_intensity": 0, "raman_active": false, "kinetic_energy": "Se 50%, Sr 46%"}, {"frequency_cm-1": 72, "symmetry": "B1u (∥ c)", "relative_intensity": 0, "raman_active": false, "kinetic_energy": "Se 50%, Sr 47%"}, {"frequency_cm-1": 106, "symmetry": "B2u (∥ b)", "relative_intensity": 0, "raman_active": false, "kinetic_energy": "Sr 75%, Se 23%"}, {"frequency_cm-1": 108, "symmetry": "Ag", "relative_intensity": null, "raman_active": true, "kinetic_energy": "Se 100%"}, {"frequency_cm-1": 109, "symmetry": "B2g", "relative_intensity": null, "raman_active": true, "kinetic_energy": "Se 100%"}, {"frequency_cm-1": 111, "symmetry": "Au", "relative_intensity": null, "raman_active": false, "kinetic_energy": "Sr 100%"}, {"frequency_cm-1": 112, "symmetry": "B3u (∥ a)", "relative_intensity": 3, "raman_active": false, "kinetic_energy": "Sr 85%"}, {"frequency_cm-1": 114, "symmetry": "B1u (∥ c)", "relative_intensity": 7, "raman_active": false, "kinetic_energy": "Sr 60%, Ca 24%, Se 16%", "motion": "stretches Sr–Se"}, {"frequency_cm-1": 118, "symmetry": "B2u (∥ b)", "relative_intensity": 12, "raman_active": false, "kinetic_energy": "Sr 46%, Se 40%"}, {"frequency_cm-1": 129, "symmetry": "B3g", "relative_intensity": null, "raman_active": true, "kinetic_energy": "Se 100%", "motion": "stretches Sr–Se"}, {"frequency_cm-1": 130, "symmetry": "B1g", "relative_intensity": null, "raman_active": true, "kinetic_energy": "Se 100%", "motion": "stretches Sr–Se"}, {"frequency_cm-1": 143, "symmetry": "B3u (∥ a)", "relative_intensity": 73, "raman_active": false, "kinetic_energy": "Sr 50%, Se 36%", "motion": "stretches Sr–Se"}, {"frequency_cm-1": 148, "symmetry": "Ag", "relative_intensity": null, "raman_active": true, "kinetic_energy": "Se 100%"}, {"frequency_cm-1": 148, "symmetry": "B2u (∥ b)", "relative_intensity": 83, "raman_active": false, "kinetic_energy": "Sr 45%, Se 28%, Ca 27%"}, {"frequency_cm-1": 153, "symmetry": "B1u (∥ c)", "relative_intensity": 100, "raman_active": false, "kinetic_energy": "Ca 60%, Se 31%", "motion": "stretches Ca–Se"}, {"frequency_cm-1": 157, "symmetry": "B3u (∥ a)", "relative_intensity": 33, "raman_active": false, "kinetic_energy": "Se 54%, Sr 46%", "motion": "stretches Sr–Se"}, {"frequency_cm-1": 157, "symmetry": "B1u (∥ c)", "relative_intensity": 15, "raman_active": false, "kinetic_energy": "Se 51%, Sr 43%", "motion": "stretches Sr–Se"}, {"frequency_cm-1": 159, "symmetry": "B1g", "relative_intensity": null, "raman_active": true, "kinetic_energy": "Se 100%", "motion": "stretches Sr–Se"}, {"frequency_cm-1": 165, "symmetry": "B2u (∥ b)", "relative_intensity": 16, "raman_active": false, "kinetic_energy": "Se 56%, Sr 42%", "motion": "stretches Sr–Se"}, {"frequency_cm-1": 193, "symmetry": "B2u (∥ b)", "relative_intensity": 11, "raman_active": false, "kinetic_energy": "Ca 50%, Sr 49%", "motion": "stretches Ca–Se"}, {"frequency_cm-1": 204, "symmetry": "B3u (∥ a)", "relative_intensity": 13, "raman_active": false, "kinetic_energy": "Ca 68%, Sr 30%", "motion": "stretches Ca–Se"}]}, "structure": {"cell": {"a": 8.717, "b": 12.323, "c": 4.357}, "sites": [["Sr", "2a", 0, 0, 0], ["Sr", "4f", 0.25, 0.25, 0.5], ["Ca", "2b", 0.5, 0, 0], ["Se", "4h", 0.2585, 0, 0.5], ["Se", "4i", 0, 0.2544, 0]], "relaxed_in": "r²SCAN+rVV10", "starting_structure": "a calculated one from the Alexandria database"}, "ground_state": {"method": "r²SCAN+rVV10", "program": "dft", "energy_above_hull_meV_per_atom": 12, "magnetic_order": "none"}, "notes_on_the_results": {"notes": ["The second strongest line, at 148 cm⁻¹, is 83% as strong as the strongest, so a small error could make them change places.", "The Born charges, as means over directions and each element's atoms, are 2.34 for Sr, 2.35 for Ca and −2.35 for Se."]}, "run_times": {"this_property": ["r²SCAN+rVV10 finite-difference Γ-point phonons with their ground state (8 atoms, 54 k-points): 30 s on 16 vCPUs (AMD EPYC).", "r²SCAN DFPT permittivity and Born charges with their ground state (8 atoms, 54 k-points, further k-points of its own for the field's response): 12 s on 16 vCPUs (AMD EPYC).", "Together these used 11 vCPU-minutes."]}}